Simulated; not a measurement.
{"formula": "TiIr5", "space_group": "Cmmm", "property": "Mössbauer parameters", "of": {"nucleus": "193Ir"}, "method": {"name": "r²SCAN", "program": "dft", "known_error": "These runs use's own PAW data, which differ from the ground state's."}, "notes": ["Spin–orbit coupling is left out, which can move the gradients at and beside Ir. In our tests it moved some heavy elements' by next to nothing, and Bi's in Bi₂Se₃ by over half.", "Where the asymmetry is near 1, the signs and Vzz's axis say little."], "values": {"sites": {"Ir1": {"isomer_shift_mm_per_s": 0.65, "quadrupole_splitting_mm_per_s": -1.28, "Vzz_1e21_V_per_m2": -7.38, "asymmetry": 0.89, "Vzz_axis": "along b"}, "Ir2": {"isomer_shift_mm_per_s": 0.45, "quadrupole_splitting_mm_per_s": 0.4, "Vzz_1e21_V_per_m2": 2.55, "asymmetry": 0.35, "Vzz_axis": "along b"}, "Ir3": {"isomer_shift_mm_per_s": 0.39, "quadrupole_splitting_mm_per_s": 0.66, "Vzz_1e21_V_per_m2": 3.78, "asymmetry": 0.91, "Vzz_axis": "along b"}}, "mean_isomer_shift_mm_per_s": 0.47}, "structure": {"cell": {"a": 3.841, "b": 11.603, "c": 3.844}, "sites": [["Ti", "2a", 0, 0, 0], ["Ir", "2c", 0.5, 0, 0.5], ["Ir", "4i", 0, 0.3358, 0], ["Ir", "4j", 0, 0.1677, 0.5]], "relaxed_in": "r²SCAN", "starting_structure": "a calculated one from the Alexandria database"}, "ground_state": {"method": "r²SCAN", "program": "dft", "energy_above_hull_meV_per_atom": 40, "magnetic_order": "none"}, "notes_on_the_results": {"notes": ["The parameters are for atoms at rest. Velocities are for the γ ray of 73 keV. The splitting has the sign of eQVzz, for the ground level's tabulated quadrupole moment Q of +751 mb (Stone, IAEA, INDC(NDS)-0833, 2021). A site's number counts its element's sites in the structure's order.", "By Löwdin's projections in the DFT code, Ir1's d orbitals hold 7.88 electrons, and dxy + dx²−y² − (dxz + dyz)/2 − dz² is +0.09, with z along the axis of Vzz; Ir2's d orbitals hold 7.89 electrons, and dxy + dx²−y² − (dxz + dyz)/2 − dz² is −0.03, with z along the axis of Vzz; Ir3's d orbitals hold 7.91 electrons, and dxy + dx²−y² − (dxz + dyz)/2 − dz² is −0.02, with z along the axis of Vzz. These counts move charge from anions to cations, so they compare only between sites with like neighbours, and to about 0.03 electron. A positive imbalance makes Vzz more positive, but uneven p orbitals, which aren't counted, often outweigh it.", "The isomer shift is against Ir metal, from the density at the nucleus by a straight line that is fitted to the measured shifts of 7 sites. So few sites make the known error itself unsure, and five of them are complex ions, which we calculated in salts of our own choice."]}, "run_times": {"this_property": ["r²SCAN single point with electric field gradients (6 atoms, 4,500 k-points): 76 s on 4 vCPUs (Intel Xeon).", "r²SCAN single point with electric field gradients on a coarser k-mesh as a check (6 atoms, 2,112 k-points): 18 s on 4 vCPUs (Intel Xeon).", "r²SCAN single point (6 atoms, 972 k-points): 20 s on 4 vCPUs (AMD EPYC).", "Together these used 7.6 vCPU-minutes."]}}